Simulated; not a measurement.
{"material": "amorphous SiO₂/largely crystalline HfO₂ with an oxide layer of 75% Zr and 25% B", "family": "dipole layers between amorphous silica and largely crystalline hafnia", "design": {"dopant": "B", "codopant": "Zr", "share": 75}, "added_cations_1e14_per_cm2": {"B": 1.81, "Zr": 5.44}, "method": "Learned potentials made this structure. NEP89 quenched the two films, and PET-MAD relaxed them, and then, with every mass set to 25 u, melted the middle of the stack at 5000 K, held it at 3200 K for 4.5 ps, cooled it to 1400 K in 9 ps and then to 100 K, and relaxed it. r²SCAN at 500 eV (PAW, Γ point, dipole correction) then relaxed it for up to 12 steps, towards 0.12 eV/Å. Atoms tagged 0 stayed where the potentials put them, and those tagged 2 moved as one body. The undoped stacks' and crystalline oxides' values were calculated beforehand in the DFT code, with the same PAW files. A threshold shift is the vacuum step of a blank, which is the same stack with a layer of HfO₂, less this stack's.", "check_against_measurements": "This method missed its check: for six elements, differences between mean shifts were 0.32 V off, where 0.25 was allowed and predicting no change gives 0.44. That supports a large change's direction, and not its size. The other quantities are unchecked. No measured shift was compared for B. No measured shift was compared for Zr.", "limits": "There is no silicon channel, gate metal or fixed charge, and the layer was put at the interface by hand. The potentials have no explicit long-range electrostatics. PET-MAD's energies favour large dipoles more than r²SCAN's do, so it probably exaggerates differences between layers. The slab's free faces can set its gap. The melt's height is fixed by an assumed volume for each oxide, which the added thickness mostly repeats.", "note": "This is one small glass. Its step scatters from glass to glass by 0.6 to 1.2 V, depending on the layer, so only the mean of many is a prediction. A state's shares are as the DFT code divides it among the atoms, and another division would give other shares.", "zero_of_the_shifts": "The blank only adds HfO₂ to HfO₂, which should shift nothing, yet its vacuum step lies 0.26 ± 0.05 V from that of the stack with no layer, for an unknown cause. So the zero of these shifts is unsure by about that much, and those from the blank were mostly more negative than the measured ones. This layer's mean shift is negative from the blank and positive from the stack with no layer, so the calculation doesn't show which way it moves a threshold.", "threshold_shift_of_all_cells_V": {"mean": -0.106, "standard_error": 0.074, "cells": 128, "mean_from_the_stack_with_no_layer": 0.158}, "r2SCAN": {"vacuum_step_hafnia_less_silica_eV": -2.478, "slab_gap_eV": 4.173, "highest_filled_state_shares": {"O": 0.96, "Si": 0.03, "Hf": 0.0, "B": 0.0, "Zr": 0.01}, "lowest_empty_state_shares": {"O": 0.4, "Si": 0.0, "Hf": 0.54, "B": 0.0, "Zr": 0.06}, "threshold_shift_V": 0.978, "largest_force_left_eV_per_angstrom": 0.102, "dopants": {"B": {"effective_coordination_number": 2.97, "oxygen_bond_angstrom": 1.369, "share_of_its_oxygens_on_Si": 0.33, "share_of_its_oxygens_on_Hf": 0.5}, "Zr": {"effective_coordination_number": 4.94, "oxygen_bond_angstrom": 2.057, "share_of_its_oxygens_on_Si": 0.32, "share_of_its_oxygens_on_Hf": 0.52}}, "Si_O_Si_bridges": 43, "oxygens_on_one_Si": 10, "O_O_bonds": 0}, "structure_from_the_learned_potentials": {"cell_angstrom": [10.5, 10.5, 29.0], "elements": "O Si O O O O Si O O O Si O O O Si O O Si O Si O Si O O O Si O Si Si O Si Si O O O O Si O O O O O Si O O O O O Si Si Si Si O O O O O O O O Si O O Si Si Si O O Si O Si O O Hf O Hf Hf Hf Hf O Hf O Hf Hf O O Hf O Hf O Hf O Hf O O Hf O O O Hf O Hf O O O O O O O O O O Hf O O O O O O O O O O O Hf Hf Hf O Hf O O Hf O O O O Hf O Hf O Hf O O O O O B O O O Zr Zr B Zr O O O O O Zr O O O O Zr O Zr", "tags": "01010000100110100100010101110100001000111101111011010101101111101001001111221122122112121211222211111221222112212122211112221221111212111222212111111111111111111111111", "positions_angstrom": [[2.121, 7.28, 5.194], [6.948, 8.429, 9.831], [10.264, 1.556, 7.929], [3.779, 2.921, 14.921], [2.691, 8.242, 7.684], [8.355, 8.876, 6.749], [4.831, 10.38, 6.078], [0.05, 10.174, 5.968], [7.234, 0.65, 12.058], [6.27, 8.581, 8.316], [0.687, 0.964, 6.705], [3.406, 8.775, 10.883], [1.207, 2.157, 9.914], [10.127, 7.461, 5.565], [2.305, 7.609, 11.125], [0.096, 8.623, 7.981], [5.405, 4.219, 6.344], [6.39, 5.538, 9.781], [1.073, 3.748, 7.534], [0.381, 2.865, 8.688], [3.674, 9.359, 5.499], [8.501, 3.386, 10.245], [3.021, 3.514, 5.671], [7.35, 6.853, 13.092], [0.8, 4.905, 5.21], [4.746, 3.6, 13.807], [4.728, 7.065, 12.927], [5.871, 1.096, 12.825], [0.868, 6.426, 5.778], [5.916, 4.523, 14.486], [1.425, 3.586, 5.959], [3.498, 0.993, 8.3], [4.831, 1.484, 5.604], [4.603, 10.494, 7.67], [8.042, 9.632, 9.99], [6.742, 6.724, 6.587], [9.913, 8.779, 6.519], [4.023, 2.496, 7.902], [3.647, 0.758, 9.871], [0.971, 2.33, 12.474], [9.872, 0.565, 11.264], [7.284, 4.234, 9.663], [6.857, 8.356, 6.831], [5.567, 5.384, 11.15], [3.056, 6.184, 11.087], [9.766, 3.812, 9.325], [7.371, 6.846, 9.784], [1.055, 6.288, 7.396], [4.291, 5.795, 12.028], [6.127, 7.907, 12.806], [1.317, 7.613, 8.286], [1.163, 6.893, 13.817], [0.813, 2.128, 5.556], [1.532, 7.817, 12.534], [2.126, 0.716, 7.448], [4.599, 0.221, 12.283], [1.922, 0.161, 11.625], [6.137, 9.443, 5.835], [8.079, 1.845, 9.936], [1.295, 7.49, 9.876], [3.447, 10.361, 11.2], [8.932, 3.645, 11.778], [3.782, 4.602, 12.971], [5.452, 5.758, 6.957], [8.303, 0.513, 10.821], [3.242, 7.932, 6.166], [4.287, 6.706, 6.35], [6.168, 8.517, 11.275], [4.372, 2.923, 6.359], [5.309, 5.519, 8.564], [0.836, 1.291, 11.273], [6.103, 8.915, 14.07], [4.13, 1.851, 19.744], [7.55, 5.602, 18.445], [2.515, 3.315, 21.785], [4.265, 4.729, 22.271], [4.23, 5.704, 18.436], [9.492, 3.026, 19.707], [4.265, 9.976, 22.284], [6.02, 5.841, 21.99], [6.038, 8.269, 19.718], [9.514, 3.311, 21.789], [0.765, 4.726, 22.271], [2.534, 8.33, 19.685], [2.501, 6.894, 18.206], [2.515, 0.589, 21.988], [9.577, 8.382, 19.681], [4.264, 8.602, 23.756], [0.882, 0.32, 18.046], [7.761, 3.353, 23.743], [4.329, 0.408, 18.244], [7.804, 1.905, 19.868], [9.516, 2.06, 23.373], [2.514, 8.563, 21.801], [4.262, 3.357, 23.742], [0.766, 9.974, 22.284], [9.288, 2.044, 17.702], [7.878, 7.186, 19.712], [0.704, 1.886, 19.558], [0.843, 5.745, 18.535], [8.012, 5.106, 16.562], [7.767, 4.727, 22.274], [0.765, 6.161, 23.802], [7.723, 9.723, 20.12], [4.266, 0.918, 23.801], [6.012, 3.316, 21.787], [6.013, 8.564, 21.801], [0.817, 4.41, 20.162], [9.485, 4.598, 18.444], [0.766, 0.916, 23.802], [0.768, 3.355, 23.741], [0.444, 10.04, 16.285], [2.516, 7.308, 23.38], [4.24, 4.425, 20.143], [7.771, 6.16, 23.804], [9.515, 0.584, 21.993], [6.017, 0.589, 21.99], [0.743, 7.19, 20.037], [2.559, 4.299, 18.25], [7.648, 4.414, 20.141], [0.78, 9.725, 19.973], [9.516, 5.839, 21.986], [9.513, 8.56, 21.799], [4.265, 6.162, 23.8], [5.943, 3.013, 19.688], [7.764, 9.974, 22.286], [6.016, 2.064, 23.371], [9.987, 7.266, 17.828], [2.449, 2.964, 19.716], [5.997, 1.649, 18.133], [0.626, 2.921, 15.208], [2.516, 2.065, 23.37], [6.03, 9.531, 18.15], [2.514, 5.841, 21.986], [2.438, 6.672, 14.775], [2.599, 9.725, 18.149], [7.702, 0.507, 18.35], [7.766, 0.915, 23.806], [9.517, 7.307, 23.38], [0.766, 8.602, 23.756], [6.017, 7.31, 23.382], [4.322, 9.709, 20.064], [7.761, 8.601, 23.757], [4.294, 7.16, 19.926], [5.412, 2.647, 12.659], [8.82, 4.053, 14.514], [3.478, 6.484, 15.618], [9.367, 9.767, 18.162], [5.957, 6.924, 18.021], [4.975, 0.089, 16.162], [5.966, 8.583, 16.092], [9.684, 8.492, 16.239], [6.18, 0.549, 15.61], [2.37, 3.47, 16.208], [3.644, 5.298, 16.302], [0.676, 5.464, 13.248], [4.375, 7.477, 15.877], [6.215, 1.153, 14.413], [5.898, 4.4, 18.232], [7.509, 5.599, 14.628], [7.765, 7.668, 15.877], [7.35, 0.129, 16.244], [10.482, 7.539, 14.721], [0.733, 4.884, 16.644], [10.357, 3.713, 13.206], [2.473, 1.783, 17.578], [9.601, 3.703, 16.424]]}, "structure_after_r2SCAN": {"cell_angstrom": [10.5, 10.5, 29.0], "elements": "O Si O O O O Si O O O Si O O O Si O O Si O Si O Si O O O Si O Si Si O Si Si O O O O Si O O O O O Si O O O O O Si Si Si Si O O O O O O O O Si O O Si Si Si O O Si O Si O O Hf O Hf Hf Hf Hf O Hf O Hf Hf O O Hf O Hf O Hf O Hf O O Hf O O O Hf O Hf O O O O O O O O O O Hf O O O O O O O O O O O Hf Hf Hf O Hf O O Hf O O O O Hf O Hf O Hf O O O O O B O O O Zr Zr B Zr O O O O O Zr O O O O Zr O Zr", "tags": "01010000100110100100010101110100001000111101111011010101101111101001001111221122122112121211222211111221222112212122211112221221111212111222212111111111111111111111111", "positions_angstrom": [[2.121, 7.28, 5.194], [6.907, 8.408, 9.835], [10.264, 1.556, 7.929], [3.626, 2.898, 14.875], [2.691, 8.242, 7.684], [8.355, 8.876, 6.749], [4.831, 10.38, 6.078], [0.05, 10.174, 5.968], [7.15, 0.674, 12.026], [6.27, 8.581, 8.316], [0.687, 0.964, 6.705], [3.326, 8.766, 10.904], [1.18, 2.173, 9.932], [10.127, 7.461, 5.565], [2.219, 7.605, 11.122], [0.096, 8.623, 7.981], [5.405, 4.219, 6.344], [6.353, 5.519, 9.795], [1.073, 3.748, 7.534], [0.381, 2.865, 8.688], [3.674, 9.359, 5.499], [8.442, 3.328, 10.169], [3.021, 3.514, 5.671], [7.228, 6.867, 13.046], [0.8, 4.905, 5.21], [4.603, 3.595, 13.775], [4.612, 7.033, 12.89], [5.782, 1.104, 12.791], [0.868, 6.426, 5.778], [5.753, 4.543, 14.457], [1.425, 3.586, 5.959], [3.498, 0.993, 8.3], [4.831, 1.484, 5.604], [4.603, 10.494, 7.67], [8.016, 9.589, 10.044], [6.742, 6.724, 6.587], [9.913, 8.779, 6.519], [4.023, 2.496, 7.902], [3.617, 0.746, 9.871], [0.95, 2.34, 12.483], [9.8, 0.616, 11.282], [7.233, 4.211, 9.647], [6.857, 8.356, 6.831], [5.491, 5.348, 11.141], [2.966, 6.178, 11.049], [9.719, 3.784, 9.29], [7.33, 6.827, 9.829], [1.055, 6.288, 7.396], [4.192, 5.762, 11.981], [5.993, 7.897, 12.754], [1.317, 7.613, 8.286], [0.96, 6.866, 13.752], [0.813, 2.128, 5.556], [1.409, 7.807, 12.513], [2.126, 0.716, 7.448], [4.509, 0.22, 12.286], [1.846, 0.153, 11.604], [6.137, 9.443, 5.835], [8.012, 1.791, 9.854], [1.226, 7.496, 9.871], [3.372, 10.354, 11.191], [8.841, 3.538, 11.72], [3.646, 4.581, 12.921], [5.452, 5.758, 6.957], [8.241, 0.509, 10.807], [3.242, 7.932, 6.166], [4.287, 6.706, 6.35], [6.051, 8.517, 11.236], [4.372, 2.923, 6.359], [5.309, 5.519, 8.564], [0.783, 1.308, 11.276], [5.924, 8.903, 14.024], [3.886, 1.743, 19.65], [7.303, 5.495, 18.355], [2.263, 3.186, 21.702], [4.013, 4.6, 22.188], [3.993, 5.604, 18.362], [9.25, 2.926, 19.616], [4.012, 9.847, 22.201], [5.767, 5.712, 21.907], [5.789, 8.155, 19.633], [9.262, 3.182, 21.706], [0.512, 4.597, 22.188], [2.291, 8.228, 19.605], [2.261, 6.8, 18.14], [2.262, 0.46, 21.905], [9.341, 8.269, 19.593], [4.012, 8.473, 23.673], [0.653, 0.229, 17.962], [7.509, 3.224, 23.66], [4.084, 0.315, 18.152], [7.566, 1.798, 19.804], [9.264, 1.931, 23.29], [2.262, 8.434, 21.718], [4.009, 3.228, 23.658], [0.514, 9.845, 22.201], [9.042, 1.95, 17.635], [7.649, 7.082, 19.614], [0.459, 1.783, 19.477], [0.603, 5.651, 18.445], [7.795, 5.007, 16.495], [7.515, 4.598, 22.191], [0.512, 6.032, 23.718], [7.464, 9.61, 20.04], [4.013, 0.789, 23.718], [5.76, 3.187, 21.704], [5.76, 8.435, 21.718], [0.579, 4.299, 20.079], [9.257, 4.502, 18.364], [0.513, 0.788, 23.719], [0.516, 3.226, 23.658], [0.211, 9.967, 16.207], [2.263, 7.179, 23.297], [3.988, 4.308, 20.063], [7.518, 6.031, 23.721], [9.262, 0.454, 21.91], [5.765, 0.46, 21.907], [0.491, 7.078, 19.963], [2.32, 4.198, 18.164], [7.41, 4.306, 20.056], [0.541, 9.614, 19.904], [9.264, 5.71, 21.903], [9.261, 8.431, 21.716], [4.013, 6.033, 23.717], [5.703, 2.902, 19.606], [7.511, 9.845, 22.203], [5.763, 1.936, 23.288], [9.768, 7.193, 17.732], [2.206, 2.859, 19.628], [5.769, 1.537, 18.07], [0.434, 2.838, 15.15], [2.264, 1.936, 23.287], [5.768, 9.424, 18.071], [2.262, 5.712, 21.902], [2.187, 6.634, 14.762], [2.362, 9.627, 18.075], [7.472, 0.398, 18.295], [7.513, 0.786, 23.723], [9.264, 7.178, 23.297], [0.513, 8.473, 23.673], [5.765, 7.181, 23.299], [4.076, 9.597, 19.987], [7.508, 8.472, 23.674], [4.044, 7.048, 19.86], [5.315, 2.653, 12.649], [8.675, 4.053, 14.436], [3.237, 6.445, 15.582], [9.138, 9.677, 18.096], [5.712, 6.81, 17.966], [4.783, 0.05, 16.072], [5.739, 8.519, 16.008], [9.441, 8.44, 16.146], [6.008, 0.49, 15.553], [2.16, 3.396, 16.122], [3.415, 5.25, 16.25], [0.51, 5.442, 13.143], [4.134, 7.441, 15.836], [6.116, 1.136, 14.386], [5.657, 4.283, 18.154], [7.364, 5.599, 14.566], [7.524, 7.566, 15.823], [7.15, -0.004, 16.196], [10.23, 7.478, 14.627], [0.504, 4.815, 16.556], [10.228, 3.674, 13.136], [2.235, 1.688, 17.496], [9.382, 3.617, 16.343]]}, "run_times": ["melt and quench of 2 cells with the learned potential PET-MAD, 64 runs (167 atoms): 2,121 to 6,222 s each on 4 vCPUs (AMD EPYC, Intel Xeon).", "r²SCAN relaxation, 128 runs (167 atoms): 126 to 1,137 s each on 16 vCPUs (AMD EPYC, Intel Xeon).", "HSE06 single point, 4 runs (167 atoms): 639 to 1,405 s each on 16 vCPUs (AMD EPYC, Intel Xeon)."]}